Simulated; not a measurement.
{"formula": "SrPdCuSn2", "space_group": "I-4m2", "property": "Mössbauer parameters", "of": {"nucleus": "119Sn"}, "method": {"name": "r²SCAN", "program": "dft", "known_error": "In our tests its isomer shifts missed 27 measured ones by 0.12 mm/s on average, and its splittings were typically a quarter off, and too large for tin(II)."}, "notes": ["The parameters are for atoms at rest. Velocities are for the γ ray of 23.87 keV. The splitting has the sign of eQVzz, for the excited level's tabulated quadrupole moment Q of −132 mb (Stone, IAEA, INDC(NDS)-0833, 2021).", "The isomer shift is against CaSnO₃ or SnO₂, from the density at the nucleus by a straight line that is fitted to the measured shifts of 27 sites. How well it ranks similar crystals hasn't been tested.", "Spin–orbit coupling is left out, which can move the gradients at and beside Sn. In our tests it moved some heavy elements' by next to nothing, and Bi's in Bi₂Se₃ by over half."], "structure": {"cell": {"a": 4.624, "c": 10.868}, "sites": [["Sr", "2a", 0, 0, 0], ["Pd", "2c", 0, 0.5, 0.25], ["Cu", "2d", 0, 0.5, 0.75], ["Sn", "4e", 0, 0, 0.3656]], "relaxed_in": "r²SCAN", "starting_structure": "a calculated one from the Alexandria database"}, "values": {"sites": {"Sn": {"isomer_shift_mm_per_s": 1.88, "quadrupole_splitting_mm_per_s": -0.94, "Vzz_1e21_V_per_m2": 11.3, "asymmetry": 0.11, "Vzz_axis": "along c (towards a neighbouring Sn)"}}}, "ground_state": {"method": "r²SCAN", "program": "dft", "energy_above_hull_meV_per_atom": 48, "magnetic_order": "none"}, "notes_on_the_results": {"notes": ["By Löwdin's projections, Sn's valence shell holds 1.39 s and 2.98 p electrons, of which the p orbital along the axis of Vzz holds 0.86 electrons, and the two across it 1.06 each on average. These counts move charge from anions to cations, so they compare only between sites with like neighbours, and to about 0.03 electron. In our tests an imbalance of under 0.2 electron followed the gradient poorly. In a few test crystals an s electron was worth about +3.6 mm/s of shift, and a p electron −0.4."]}, "run_times": {"this_property": ["r²SCAN single point with electric field gradients (5 atoms, 3,888 k-points): 16 s on 16 vCPUs (AMD EPYC).", "r²SCAN single point with electric field gradients (5 atoms, 1,600 k-points): 29 s on 4 vCPUs (AMD EPYC).", "r²SCAN single point (5 atoms, 864 k-points): 29 s on 4 vCPUs (AMD EPYC).", "Together these used 8.1 vCPU-minutes."]}}